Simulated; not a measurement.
{"title": "Sb(CH₃)₃(g) → Sb(CH₃)₂* + CH₃*, at two bonded surface atoms (bare In and bare P) on InP(111)A-2×2", "sort": "dissociative adsorption", "process": "epitaxy on InP from the vapour, or its doping, pretreatment or contamination", "equation": "Sb(CH₃)₃(g) → Sb(CH₃)₂* + CH₃*", "surface": "InP(111)A-2×2: one In vacancy in each 2×2 unit. It is clean. The site is two bonded surface atoms (In and P), which are bare. In the equation, * marks a group on the surface.", "molecules": ["trimethylantimony"], "series": [{"series": "dissociative adsorption, as the face changes (reaction: Sb(CH₃)₃(g) → Sb(CH₃)₂* + CH₃*; crystal: InP; cover of the other sites: none)", "what_changes": "the face", "here": "(111)A-2×2, at two bonded surface atoms (bare In and bare P)"}, {"series": "dissociative adsorption, as the reaction changes (crystal: InP; face: (111)A-2×2; cover of the other sites: none; at two bonded surface atoms (bare In and bare P))", "what_changes": "the reaction", "here": "Sb(CH₃)₃(g) → Sb(CH₃)₂* + CH₃*"}, {"series": "dissociative adsorption, as the crystal changes (reaction: Sb(CH₃)₃(g) → Sb(CH₃)₂* + CH₃*; face: (111)A-2×2; cover of the other sites: none; site: two bonded surface atoms)", "what_changes": "the crystal", "here": "InP, at two bonded surface atoms (bare In and bare P)"}], "method": {"slab": "The slab has 8 atomic layers, and was built at the bulk's r²SCAN+rVV10 lattice constants. Its lowest two layers are held, as is the underside's ending of H on three dangling bonds in four. The top's reconstruction and cover were chosen, and weren't tested against others. For this record DFT relaxed all but the 33 held atoms of the slab's 102 (In₄₅P₄₈H₉), in a periodic cell of 14.42 by 14.42 Å at 60° (1.80 nm²) that is 30 Å high.", "dft": "Plane-wave PAW DFT in our DFT code, with a cutoff of 510 eV (around which the plane waves fade out), a 2×2 mesh of k-points shifted from Γ by 0.5 and 0.5 of a step, Gaussian smearing of 0.02 eV and a dipole correction. Each gas is one molecule in a box, at the same cutoff. Structures were converged on r²SCAN+rVV10's own forces, to 0.03 eV/Å unless a doubt says otherwise, by our optimiser, in which a learned potential only chooses the next point. Each energy is then a single point with a search for lower electronic states, magnetic ones included. The values in HSE06-D3(BJ), rev-vdW-DF2, RPBE and ωB97M-V are such single points on r²SCAN+rVV10's structures, and not those methods' own minima or saddles. RPBE has no dispersion term, so can put a state that dispersion binds, as it does a large adsorbed molecule, far too high.", "search": "Paths were searched with the potential PET-MAD (PET-MAD-S 1.6, learned from r²SCAN without spin), with D3(BJ) added. From 2 choices of reacting atoms it relaxed 109 poses with the bonds half made, tried to climb from 19 of them to saddles, and drove the bonds from 10 other starts, and found 21 paths, repeats included. The choices were of these sorts: Sb(CH₃)₂ goes to the In atom and CH₃ to the P atom; Sb(CH₃)₂ goes to the P atom and CH₃ to the In atom. 3 of the lowest paths were then tried in DFT. The record gives one that runs downhill from the gas if there is one, and otherwise the lowest, preferring those without side reactions. Each saddle has a negative curvature in DFT, and was followed down on both sides. A lower path, or another reaction altogether, may exist. Any barrier between the gas and the path's start wasn't searched for in DFT.", "zero_point_terms": "They are harmonic, from the vibrations of 19 atoms at and around the reacting bonds, with all the others held. Each is for r²SCAN+rVV10's own states, and needn't suit a method whose value is between others.", "warnings": "The optimiser's points go through the program's interface for dynamics, which can warn of a trajectory's energy whenever the search jumps to an unrelated structure. A real change of electronic state at a given structure shows against its single point, and is then listed as a doubt."}, "known_errors": ["This sort of step missed our check against measurements. Against 3 measured activation energies of hydrides' and HCl's sticking on Si(001) and Ge(001), with zero-point terms added and the lowest of our mechanisms for each, r²SCAN+rVV10 was off by 0.33 eV on average (98% of their mean size), and too low in each. On the same structures the error was 0.26 eV (77%) in HSE06-D3(BJ), 0.21 eV (62%) in rev-vdW-DF2, 0.19 eV (57%) in RPBE. An apparent activation energy of sticking is only a rough measure of the saddle's energy from the gas.", "In 94 random steps of this kind, a second search with two to four times the tries found a path more than 0.1 eV lower, or one with no barrier, in 6, where barriers averaged 1.0 eV. Six slower ones hadn't ended, and neither search can find a mechanism that wasn't among its routes.", "On our structures, mostly of non-metals, VASP's single points repeated 133 of r²SCAN+rVV10's barriers to 0.008 eV on average (1% of their mean size), and 159 reaction energies to 0.012 eV (1%). A finer k-mesh moved such values by under 0.01 eV on average (under 1%), and by 0.17 eV at most.", "Energies are electronic ones, extrapolated to no smearing, with no zero-point, thermal or entropy terms and no spin–orbit coupling. They hold for this slab and coverage, and the slab's size wasn't varied for this case."], "doubts": ["Some of these results are doubtful; see the notes after them."], "reacting_bonds": {"site_and_mechanism": "Sb(CH₃)₂ goes to the P atom and CH₃ to the In atom", "bonds_to_form": ["Sb103–P13", "C104–In4"], "bonds_to_break": ["Sb103–C104"]}, "outcome": "Two saddles were found on the path.", "values": [{"quantity": "barrier", "definition": "The energy of saddle 1 less that of the path's start. It's the path's largest rise from a minimum to a later saddle.", "eV": {"r²SCAN+rVV10": 1.73, "HSE06-D3(BJ)": 1.82, "rev-vdW-DF2": 1.63, "RPBE": 1.89}, "agreement": "The slab's 3 methods with dispersion span 0.19 eV, or 11% of r²SCAN+rVV10's value.", "zero_point_term_to_add_eV": {"r²SCAN+rVV10": -0.05}}, {"quantity": "saddle's energy from the gas", "definition": "The energy of saddle 1 less that of the reactants apart. It's negative where the saddle lies below the gas's level.", "eV": {"r²SCAN+rVV10": 0.97, "HSE06-D3(BJ)": 0.86, "rev-vdW-DF2": 1.02, "RPBE": 1.84}, "agreement": "The slab's 3 methods with dispersion agree on the sign, and span 0.16 eV, or 16% of r²SCAN+rVV10's value. RPBE, without dispersion, has the same sign as r²SCAN+rVV10.", "zero_point_term_to_add_eV": {"r²SCAN+rVV10": -0.01}}, {"quantity": "reverse barrier", "definition": "The energy of saddle 1 less that of intermediate 1. It's the largest such rise on the way back from the path's end.", "eV": {"r²SCAN+rVV10": 1.44, "HSE06-D3(BJ)": 1.59, "rev-vdW-DF2": 1.32, "RPBE": 1.24}, "agreement": "The slab's 3 methods with dispersion span 0.27 eV, or 19% of r²SCAN+rVV10's value.", "zero_point_term_to_add_eV": {"r²SCAN+rVV10": -0.03}}, {"quantity": "adsorption energy", "definition": "The energy of the path's start less that of the reactants apart. It's negative where the gas binds, before it reacts. Only places near the reacting sites were searched.", "eV": {"r²SCAN+rVV10": -0.75, "HSE06-D3(BJ)": -0.96, "rev-vdW-DF2": -0.61, "RPBE": -0.05}, "agreement": "The slab's 3 methods with dispersion agree on the sign, and span 0.35 eV, or 47% of r²SCAN+rVV10's value. RPBE, without dispersion, has the same sign as r²SCAN+rVV10.", "zero_point_term_to_add_eV": {"r²SCAN+rVV10": 0.04}}, {"quantity": "reaction energy", "definition": "The energy of the path's end less that of the reactants apart. It's negative where the step releases energy. The product is the minimum in which this path ends, and may not be the lowest.", "eV": {"r²SCAN+rVV10": -0.11, "HSE06-D3(BJ)": -0.32, "rev-vdW-DF2": 0.03, "RPBE": 0.88}, "agreement": "The slab's 3 methods with dispersion lie on both sides of zero, and span 0.35 eV, or 318% of r²SCAN+rVV10's value. RPBE, without dispersion, has the opposite sign to r²SCAN+rVV10.", "zero_point_term_to_add_eV": {"r²SCAN+rVV10": 0.02}}, {"quantity": "reaction energy to the lowest product found", "definition": "The same equation's energy, to the lowest product of a separate search over sites and conformers, which a learned potential proposed and DFT relaxed. No path to that product was calculated. This case's series take this value. Its route or site, before it relaxed: Sb(CH₃)₂ goes to the In atom and CH₃ to the P atom. In it In4 is bonded to P17, P13, P14 and Sb103; P13 is bonded to C104, In3, In4 and In25; Sb103 is bonded to C108, C112 and In4; C104 is bonded to H105, H107, H106 and P13.", "eV": {"r²SCAN+rVV10": -0.72, "HSE06-D3(BJ)": -0.98, "rev-vdW-DF2": -0.56, "RPBE": 0.29}, "agreement": "The slab's 3 methods with dispersion agree on the sign, and span 0.42 eV, or 58% of r²SCAN+rVV10's value. RPBE, without dispersion, has the opposite sign to r²SCAN+rVV10."}], "rate_constants": {"about": "log₁₀ of rates in s⁻¹ over one saddle at one site, by harmonic transition-state theory. Each takes its method's energies, and r²SCAN+rVV10's quantum vibrations of the atoms that the zero-point terms cover, with those under 50 cm⁻¹ raised to that. The spread is that of the methods with dispersion. It isn't the whole error, since tunnelling, other paths, anharmonic motion and the other atoms' entropy are left out. None is given where a barrier is too low for the theory, or from a molecule that the method binds by under 3kT. They haven't been checked against measurements, and aren't rates of growth or etching.", "tables": [{"of": "From the gas over saddle 1. It's for a free site and an ideal gas at 1 Torr, and holds while adsorbed molecules mostly desorb again. None is given where they would mostly fill the site.", "rates": [{"celsius": 400, "log10_per_second": {"r²SCAN+rVV10": -7.2, "HSE06-D3(BJ)": -6.3, "rev-vdW-DF2": -7.5, "RPBE": -13.6}, "spread_in_decades": 1.2}, {"celsius": 550, "log10_per_second": {"r²SCAN+rVV10": -5.7, "HSE06-D3(BJ)": -5.0, "rev-vdW-DF2": -6.0, "RPBE": -11.0}, "spread_in_decades": 1.0}, {"celsius": 700, "log10_per_second": {"r²SCAN+rVV10": -4.7, "HSE06-D3(BJ)": -4.1, "rev-vdW-DF2": -4.9, "RPBE": -9.1}, "spread_in_decades": 0.8}]}, {"of": "From the path's start over saddle 1. The molecule can desorb instead, so this doesn't rank gases by how readily they react.", "rates": [{"celsius": 400, "log10_per_second": {"r²SCAN+rVV10": -0.7, "HSE06-D3(BJ)": -1.4, "rev-vdW-DF2": 0.1, "RPBE": null}, "spread_in_decades": 1.5}, {"celsius": 550, "log10_per_second": {"r²SCAN+rVV10": 1.6, "HSE06-D3(BJ)": 1.1, "rev-vdW-DF2": 2.2, "RPBE": null}, "spread_in_decades": 1.1}, {"celsius": 700, "log10_per_second": {"r²SCAN+rVV10": 3.2, "HSE06-D3(BJ)": 2.7, "rev-vdW-DF2": 3.7, "RPBE": null}, "spread_in_decades": 1.0}]}, {"of": "Backwards from intermediate 1 over saddle 1.", "rates": [{"celsius": 400, "log10_per_second": {"r²SCAN+rVV10": 2.2, "HSE06-D3(BJ)": 1.1, "rev-vdW-DF2": 3.2, "RPBE": 3.7}, "spread_in_decades": 2.1}, {"celsius": 550, "log10_per_second": {"r²SCAN+rVV10": 4.2, "HSE06-D3(BJ)": 3.2, "rev-vdW-DF2": 4.9, "RPBE": 5.4}, "spread_in_decades": 1.7}, {"celsius": 700, "log10_per_second": {"r²SCAN+rVV10": 5.5, "HSE06-D3(BJ)": 4.7, "rev-vdW-DF2": 6.2, "RPBE": 6.6}, "spread_in_decades": 1.5}]}]}, "notes": ["Where two minima follow each other on the path, the saddle between them wasn't located. They can differ in conformation or in bonding."], "states": {"about": "All of these are r²SCAN+rVV10's, unless a key names another method. An atom's number is its place in the cell, and a bonded neighbour is any atom within about 1.3 times the sum of the covalent radii, which at a saddle can be a mere contact. Energies count from the surface before the step, with any arriving gas far away. An imaginary wavenumber is from DFT's curvature along a direction that the optimiser's model gave, so its size is a lower limit. Atoms' moments are Hirshfeld's. A slab's gap and edges are those of the whole thin slab at its k-points, surface states and underside included, so they aren't the material's own. Those points omit Γ, so they can overstate even the slab's gap, and serve only to compare states. Where a molecule has no bound empty level, its LUMO is a state of its box. The dipole is the whole cell's, and is positive where its positive end is on top.", "in_order": [{"state": "the surface before the step", "is": "a minimum", "bonded_neighbours_Å": {"In4": "P13 2.50, P17 2.50, P14 2.59", "P13": "In3 2.50, In4 2.50, In25 2.60"}, "bader_charges_e": {"In4": 0.82, "P13": -0.75}, "gap_eV": {"r²SCAN+rVV10": 1.49, "HSE06-D3(BJ)": 1.88}, "band_edges_from_the_vacuum_eV": {"r²SCAN+rVV10": {"highest_filled": -4.51, "lowest_empty": -3.02}, "HSE06-D3(BJ)": {"highest_filled": -4.69, "lowest_empty": -2.81}}, "dipole_e_Å": 0.15}, {"state": "the arriving gas", "is": "a molecule of SbC₃H₉", "lengths_Å": {"Sb103–C104": 2.16}, "bonded_neighbours_Å": {"Sb103": "C112 2.16, C108 2.16, C104 2.16", "C104": "H107 1.09, H105 1.09, H106 1.09, Sb103 2.16"}, "bader_charges_e": {"Sb103": 1.08, "C104": -0.37}, "homo_lumo_gap_eV": {"r²SCAN+rVV10": 5.38, "HSE06-D3(BJ)": 5.57}}, {"state": "the path's start", "is": "a minimum", "energy_eV": -0.75, "lengths_Å": {"Sb103–P13": 3.79, "C104–In4": 4.14, "Sb103–C104": 2.15}, "bonded_neighbours_Å": {"In4": "P13 2.49, P17 2.50, P14 2.59", "P13": "In4 2.49, In3 2.54, In25 2.57", "Sb103": "C112 2.14, C104 2.15, C108 2.15, In3 3.02", "C104": "H107 1.09, H105 1.09, H106 1.09, Sb103 2.15"}, "bader_charges_e": {"In4": 0.82, "P13": -0.79, "Sb103": 1.11, "C104": -0.38, "sum over the atoms from the gas": 0.15}, "gap_eV": {"r²SCAN+rVV10": 1.48, "HSE06-D3(BJ)": 1.88}, "dipole_e_Å": 0.74, "other_bonds_since_the_reactants": "In3–Sb103 formed"}, {"state": "saddle 1", "is": "a saddle", "energy_eV": 0.97, "lengths_Å": {"Sb103–P13": 3.14, "C104–In4": 2.29, "Sb103–C104": 2.88}, "angles_deg": {"C104–Sb103–P13": 65, "Sb103–C104–In4": 114}, "imaginary_wavenumber_per_cm": 153, "bonded_neighbours_Å": {"In4": "C104 2.29, P17 2.53, P13 2.56, P14 2.62", "P13": "In3 2.49, In4 2.56, In25 2.57, Sb103 3.14", "Sb103": "C112 2.15, C108 2.18, P13 3.14", "C104": "H106 1.09, H105 1.09, H107 1.09, In4 2.29"}, "bader_charges_e": {"In4": 0.97, "P13": -0.85, "Sb103": 1.05, "C104": -0.36, "sum over the atoms from the gas": 0.0}, "gap_eV": {"r²SCAN+rVV10": 0.9, "HSE06-D3(BJ)": 1.27}, "dipole_e_Å": 0.54}, {"state": "intermediate 1", "is": "a minimum", "energy_eV": -0.47, "lengths_Å": {"Sb103–P13": 2.57, "C104–In4": 2.19, "Sb103–C104": 4.43}, "bonded_neighbours_Å": {"In4": "C104 2.19, P17 2.54, P13 2.63, P14 2.64", "P13": "In3 2.53, In4 2.63, In25 2.64, Sb103 2.57", "Sb103": "C112 2.17, C108 2.19, P13 2.57", "C104": "H107 1.09, H105 1.09, H106 1.09, In4 2.19"}, "bader_charges_e": {"In4": 1.03, "P13": -0.88, "Sb103": 0.99, "C104": -0.36, "sum over the atoms from the gas": -0.11}, "gap_eV": {"r²SCAN+rVV10": 1.54, "HSE06-D3(BJ)": 1.93}, "dipole_e_Å": 0.23}, {"state": "intermediate 2", "is": "a minimum", "energy_eV": 0.65, "lengths_Å": {"Sb103–P13": 4.37, "C104–In4": 2.17, "Sb103–C104": 4.64}, "other_bonds_since_the_reactants": "In3–Sb103 formed"}, {"state": "saddle 2", "is": "a saddle", "energy_eV": 0.74, "lengths_Å": {"Sb103–P13": 3.79, "C104–In4": 2.18, "Sb103–C104": 4.2}, "angles_deg": {"C104–Sb103–P13": 61, "Sb103–C104–In4": 86}, "imaginary_wavenumber_per_cm": 44, "bonded_neighbours_Å": {"In4": "C104 2.18, P13 2.55, P17 2.59, P14 2.63", "P13": "In3 2.48, In25 2.52, In4 2.55", "Sb103": "C112 2.16, C108 2.17, In3 2.98", "C104": "H107 1.09, H105 1.09, H106 1.09, In4 2.18"}, "bader_charges_e": {"In4": 1.02, "P13": -0.75, "Sb103": 0.72, "C104": -0.36, "sum over the atoms from the gas": -0.31}, "moments_muB": {"cell": 0.0, "Sb103": 0.54, "P13": -0.26, "P17": -0.2}, "gap_eV": {"r²SCAN+rVV10": 0.19, "HSE06-D3(BJ)": 0.41}, "dipole_e_Å": 0.27, "other_bonds_since_the_reactants": "In3–Sb103 formed"}, {"state": "the path's end", "is": "a minimum", "energy_eV": -0.11, "lengths_Å": {"Sb103–P13": 2.59, "C104–In4": 2.19, "Sb103–C104": 3.57}, "bonded_neighbours_Å": {"In4": "C104 2.19, P17 2.54, P13 2.63, P14 2.65", "P13": "In3 2.52, In4 2.63, In25 2.68, Sb103 2.59", "Sb103": "C112 2.15, C108 2.17, P13 2.59", "C104": "H105 1.09, H107 1.09, H106 1.09, In4 2.19"}, "bader_charges_e": {"In4": 1.02, "P13": -0.88, "Sb103": 0.98, "C104": -0.36, "sum over the atoms from the gas": -0.1}, "gap_eV": {"r²SCAN+rVV10": 1.51, "HSE06-D3(BJ)": 1.91}, "dipole_e_Å": 0.25}]}, "structures": {"about": "Positions in Å of the reacting groups and the atoms that hold them, with the vacuum along +z. The slab is periodic in its plane, so two bonded atoms may be printed a cell apart. The minima and saddles are r²SCAN+rVV10's.", "the path's start": "In3 13.14 2.24 17.98; In4 9.79 4.16 17.77; P13 10.66 1.82 17.68; P14 7.21 4.16 17.61; P17 10.66 6.50 17.73; In25 10.80 2.04 15.13; Sb103 12.62 1.80 20.92; C104 10.79 2.74 21.54; H105 10.90 3.83 21.53; H106 10.53 2.40 22.54; H107 10.00 2.45 20.84; C108 13.72 2.08 22.75; H109 14.61 1.46 22.74; H110 14.02 3.12 22.84; H111 13.09 1.81 23.59; C112 11.99 -0.23 21.22; H113 12.86 -0.89 21.20; H114 11.49 -0.32 22.18; H115 11.31 -0.50 20.41", "saddle 1": "In3 13.19 2.25 17.74; In4 9.77 4.20 18.21; P13 10.73 1.89 17.64; P14 7.22 4.18 17.62; P17 10.68 6.52 17.75; In25 10.77 2.04 15.07; Sb103 11.16 0.82 20.55; C104 9.99 3.44 20.36; H105 11.07 3.36 20.26; H106 9.70 3.90 21.31; H107 9.41 2.54 20.14; C108 11.15 1.45 22.64; H109 11.46 0.59 23.23; H110 11.85 2.27 22.80; H111 10.15 1.76 22.96; C112 9.31 -0.23 20.81; H113 9.53 -1.07 21.48; H114 8.57 0.42 21.29; H115 8.95 -0.59 19.86", "saddle 2": "In3 13.15 2.25 18.12; In4 9.66 4.29 18.53; P13 10.73 2.18 17.57; P14 7.20 4.18 17.61; P17 10.71 6.51 17.69; In25 10.80 2.06 15.05; Sb103 12.40 1.46 20.89; C104 9.46 4.45 20.69; H105 10.40 4.24 21.20; H106 9.16 5.47 20.91; H107 8.70 3.76 21.06; C108 13.14 -0.57 21.02; H109 12.54 -1.19 20.35; H110 14.20 -0.62 20.75; H111 13.01 -0.93 22.04; C112 10.34 0.80 20.90; H113 10.20 0.03 20.14; H114 10.14 0.39 21.89; H115 9.68 1.64 20.70", "the path's end": "In3 13.36 2.35 17.80; In4 9.72 4.43 18.51; P13 10.84 2.15 17.83; P14 7.24 4.21 17.60; P17 10.71 6.63 17.71; In25 10.75 1.97 15.16; Sb103 11.01 1.46 20.32; C104 9.34 4.60 20.67; H105 10.28 4.68 21.23; H106 8.78 5.52 20.79; H107 8.76 3.77 21.07; C108 11.97 -0.46 20.62; H109 11.36 -1.27 20.24; H110 12.97 -0.47 20.17; H111 12.08 -0.54 21.71; C112 9.05 0.68 20.76; H113 8.89 -0.23 20.19; H114 9.04 0.47 21.83; H115 8.29 1.42 20.52"}, "notes_on_the_results": {"doubts": ["Intermediate 2 lies 1.11 eV above intermediate 1. No path up to it was converged, so a higher saddle may lie there.", "A lower electronic state turned up at intermediate 2, and was relaxed there. The path itself was followed in a higher one.", "The total spin changes between intermediate 1 and intermediate 2. The crossing between the spin states wasn't calculated, and may lie higher or slow the step.", "The total spin changes between intermediate 2 and saddle 2. The crossing between the spin states wasn't calculated, and may lie higher or slow the step.", "The single point of saddle 2, whose energy is the one used, lies 0.17 eV below the run that made its structure, so the two are probably in different electronic states.", "The program warned of the electronic state or energy of saddle 2 (cancelled moments)."]}, "run_times": ["relaxations with the learned potential PET-MAD and D3(BJ) (102 atoms): 43 s on 8 vCPUs (AMD EPYC).", "search for the step's paths with the learned potential PET-MAD and D3(BJ) (115 atoms): 3,421 s on 16 vCPUs (AMD EPYC).", "r²SCAN+rVV10 relaxation in our DFT code, with the learned potential PET-MAD choosing the steps, 6 runs (102 to 115 atoms): 49 to 471 s each on 16 vCPUs (AMD EPYC, Intel Xeon).", "r²SCAN+rVV10 single point in our DFT code, with a search for lower electronic states, 12 runs (102 to 115 atoms): 159 to 1,432 s each on 16 vCPUs (AMD EPYC, AMD EPYC 9755, Intel Xeon, Intel Xeon 6975P-C).", "r²SCAN+rVV10 relaxation of a molecule in our DFT code, with the learned potential PET-MAD choosing the steps (13 atoms): 42 s on 8 vCPUs (AMD EPYC).", "r²SCAN+rVV10 single point of a molecule in our DFT code, with a search for lower electronic states (13 atoms): 45 s on 8 vCPUs (AMD EPYC).", "r²SCAN+rVV10 search for saddles and their ends in our DFT code, with the learned potential PET-MAD choosing the steps (115 atoms): 5,177 s on 16 vCPUs (AMD EPYC).", "r²SCAN+rVV10 search for saddles and their ends in our DFT code, with the learned potential PET-MAD choosing the steps (115 atoms): 5,754 s on 32 vCPUs (AMD EPYC).", "r²SCAN+rVV10 single point in our DFT code, with a search for lower electronic states, 7 runs (115 atoms): 139 to 608 s each on 32 vCPUs (AMD EPYC, Intel Xeon).", "r²SCAN+rVV10 relaxation in our DFT code, with the learned potential PET-MAD choosing the steps (115 atoms): 454 s on 32 vCPUs (AMD EPYC).", "rev-vdW-DF2 single point of a molecule in our DFT code, with a search for lower electronic states (13 atoms): 38 s on 8 vCPUs (Intel Xeon).", "RPBE single point of a molecule in our DFT code, with a search for lower electronic states (13 atoms): 15 s on 8 vCPUs (Intel Xeon).", "HSE06-D3(BJ) single point of a molecule in our DFT code, with a search for lower electronic states (13 atoms): 32 s on 8 vCPUs (Intel Xeon).", "rev-vdW-DF2 single point in our DFT code, with a search for lower electronic states, 3 runs (102 to 115 atoms): 98 to 274 s each on 16 vCPUs (AMD EPYC, AMD EPYC 9755, Intel Xeon 6975P-C).", "RPBE single point in our DFT code, with a search for lower electronic states, 3 runs (102 to 115 atoms): 91 to 521 s each on 16 vCPUs (AMD EPYC, Intel Xeon, Intel Xeon 6975P-C).", "HSE06-D3(BJ) single point in our DFT code, with a search for lower electronic states (102 atoms): 28 s on one H200.", "rev-vdW-DF2 single points on 4 structures in our DFT code, with a search for lower electronic states (115 atoms): 1,229 s on 32 vCPUs (Intel Xeon).", "RPBE single points on 4 structures in our DFT code, with a search for lower electronic states (115 atoms): 564 s on 32 vCPUs (AMD EPYC).", "HSE06-D3(BJ) single points on 4 structures in our DFT code, with a search for lower electronic states (115 atoms): 163 s on one H100.", "r²SCAN+rVV10 force constants by finite differences in our DFT code, 6 runs (102 to 115 atoms): 668 to 5,507 s each on 16 vCPUs (AMD EPYC, Intel Xeon, Intel Xeon 6975P-C).", "r²SCAN+rVV10 force constants by finite differences in our DFT code (13 atoms): 447 s on 8 vCPUs (AMD EPYC 9755).", "HSE06-D3(BJ) single point in our DFT code, with a search for lower electronic states, 2 runs (115 atoms): 33 to 34 s each on one H100.", "ωB97M-V single point in our DFT code, with a search for lower electronic states, 2 runs (115 atoms): 115 to 117 s each on one H100.", "search for the lowest product with the learned potential PET-MAD and D3(BJ) (115 atoms): 494 s on 16 vCPUs (AMD EPYC)."]}